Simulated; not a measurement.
{"material": "amorphous SiO₂/largely crystalline HfO₂ with an oxide layer of 50% Rb and 50% Ta", "family": "dipole layers between amorphous silica and largely crystalline hafnia", "design": {"dopant": "Rb", "codopant": "Ta", "share": 50}, "added_cations_1e14_per_cm2": {"Rb": 3.63, "Ta": 3.63}, "method": "Learned potentials made this structure. NEP89 quenched the two films, and PET-MAD relaxed them, and then, with every mass set to 25 u, melted the middle of the stack at 5000 K, held it at 3200 K for 4.5 ps, cooled it to 1400 K in 9 ps and then to 100 K, and relaxed it. r²SCAN at 500 eV (PAW, Γ point, dipole correction) then relaxed it for up to 12 steps, towards 0.12 eV/Å. Atoms tagged 0 stayed where the potentials put them, and those tagged 2 moved as one body. The undoped stacks' and crystalline oxides' values were calculated beforehand in the DFT code, with the same PAW files. A threshold shift is the vacuum step of a blank, which is the same stack with a layer of HfO₂, less this stack's.", "check_against_measurements": "This method missed its check: for six elements, differences between mean shifts were 0.32 V off, where 0.25 was allowed and predicting no change gives 0.44. That supports a large change's direction, and not its size. The other quantities are unchecked. No measured shift was compared for Rb.", "limits": "There is no silicon channel, gate metal or fixed charge, and the layer was put at the interface by hand. The potentials have no explicit long-range electrostatics. PET-MAD's energies favour large dipoles more than r²SCAN's do, so it probably exaggerates differences between layers. The slab's free faces can set its gap. The melt's height is fixed by an assumed volume for each oxide, which the added thickness mostly repeats.", "note": "This is one small glass. Its step scatters from glass to glass by 0.6 to 1.2 V, depending on the layer, so only the mean of many is a prediction. A state's shares are as the DFT code divides it among the atoms, and another division would give other shares.", "zero_of_the_shifts": "The blank only adds HfO₂ to HfO₂, which should shift nothing, yet its vacuum step lies 0.26 ± 0.05 V from that of the stack with no layer, for an unknown cause. So the zero of these shifts is unsure by about that much, and those from the blank were mostly more negative than the measured ones.", "threshold_shift_of_all_cells_V": {"mean": -1.18, "standard_error": 0.084, "cells": 128, "mean_from_the_stack_with_no_layer": -0.916}, "r2SCAN": {"vacuum_step_hafnia_less_silica_eV": -1.848, "slab_gap_eV": 3.004, "highest_filled_state_shares": {"O": 0.94, "Si": 0.05, "Hf": 0.0, "Rb": 0.01, "Ta": 0.0}, "lowest_empty_state_shares": {"O": 0.36, "Si": 0.0, "Hf": 0.11, "Rb": 0.0, "Ta": 0.52}, "threshold_shift_V": 0.146, "largest_force_left_eV_per_angstrom": 0.563, "dopants": {"Rb": {"effective_coordination_number": 5.12, "oxygen_bond_angstrom": 2.867, "share_of_its_oxygens_on_Si": 0.85, "share_of_its_oxygens_on_Hf": 0.2}, "Ta": {"effective_coordination_number": 4.96, "oxygen_bond_angstrom": 1.935, "share_of_its_oxygens_on_Si": 0.43, "share_of_its_oxygens_on_Hf": 0.57}}, "Si_O_Si_bridges": 41, "oxygens_on_one_Si": 15, "O_O_bonds": 0}, "structure_from_the_learned_potentials": {"cell_angstrom": [10.5, 10.5, 29.0], "elements": "O O O O O Si Si Si Si O Si Si O O O O O O O O Si Si O O Si Si O O O O Si O O Si Si O O Si O O Si Si Si Si O Si O O O O O O Si Si O O O Si O O O O O Si O O O O O Si O O Hf O Hf Hf Hf Hf O O O O O O O O O O O Hf O O O O O O O O O O O O O O Hf Hf Hf O O O O O Hf Hf Hf O O O O O Hf Hf Hf Hf Hf Hf O Hf O Hf Hf O O O O O Hf Hf O O Hf O O O O O O O O Rb O O Rb O Ta O Ta Ta Ta O O Rb Rb O", "tags": "01101001111001001110010101100011110000111111101110000111000000000011100122111121112121122122212112121221121221212121121212212222112211112122211211111111111111111111", "positions_angstrom": [[1.5, 6.109, 8.417], [10.422, 2.041, 11.311], [0.188, 8.416, 13.313], [9.453, 1.032, 5.09], [9.433, 7.189, 11.619], [4.208, 8.184, 6.095], [9.647, 2.476, 5.885], [9.052, 5.817, 10.854], [0.381, 8.32, 11.555], [3.703, 9.339, 10.323], [7.329, 4.123, 9.374], [3.072, 6.487, 8.284], [7.533, 4.379, 7.786], [6.897, 3.176, 20.261], [8.498, 3.562, 5.471], [2.8, 2.696, 7.409], [1.57, 1.115, 9.417], [7.96, 2.58, 12.438], [4.544, 7.551, 12.125], [9.347, 2.106, 7.448], [7.524, 4.675, 6.2], [9.124, 2.987, 11.351], [7.769, 8.031, 7.529], [3.558, 2.432, 9.985], [6.704, 9.218, 7.558], [0.164, 6.934, 8.761], [7.515, 5.456, 10.369], [3.265, 4.152, 5.325], [8.193, 6.123, 5.815], [9.105, 8.671, 5.289], [5.009, 4.349, 15.79], [3.845, 1.249, 15.134], [9.384, 0.483, 9.556], [5.027, 2.325, 10.551], [9.963, 10.041, 5.601], [0.976, 9.902, 5.082], [5.645, 8.907, 6.374], [2.952, 1.328, 8.274], [5.632, 0.756, 10.672], [0.415, 9.98, 11.392], [3.482, 7.839, 11.017], [10.198, 8.662, 14.831], [0.32, 0.711, 10.345], [4.891, 0.04, 15.088], [9.838, 5.716, 9.452], [2.338, 2.895, 5.852], [7.729, 2.093, 15.032], [3.576, 6.704, 9.8], [5.957, 3.371, 9.699], [3.351, 7.867, 7.448], [0.69, 3.065, 5.72], [9.98, 10.101, 7.224], [4.397, 5.188, 5.963], [4.9, 10.192, 9.661], [5.97, 9.15, 9.021], [0.959, 2.383, 15.481], [5.934, 4.643, 5.76], [2.359, 10.478, 5.697], [3.961, 5.355, 7.531], [3.424, 9.337, 5.275], [2.252, 0.192, 7.329], [2.692, 1.472, 5.102], [4.458, 0.77, 8.537], [8.807, 7.499, 6.422], [10.143, 7.243, 7.285], [4.354, 6.725, 5.348], [0.283, 8.145, 9.781], [9.558, 4.528, 11.784], [8.498, 3.104, 9.876], [9.003, 0.622, 8.005], [7.481, 0.161, 7.575], [1.925, 7.681, 11.612], [4.08, 5.014, 23.489], [5.23, 3.263, 23.914], [8.163, 8.513, 19.69], [5.687, 6.58, 18.302], [0.204, 6.7, 17.469], [0.255, 10.116, 18.346], [10.48, 3.273, 23.918], [9.416, 10.174, 19.986], [2.385, 2.889, 17.93], [1.567, 10.171, 20.166], [2.788, 3.27, 23.865], [5.163, 5.829, 16.454], [5.55, 5.014, 22.1], [0.5, 1.583, 18.938], [1.666, 5.372, 18.315], [5.549, 8.516, 22.098], [10.476, 10.272, 23.913], [2.545, 1.427, 19.572], [8.034, 10.27, 23.864], [8.076, 8.52, 21.906], [5.551, 1.517, 22.095], [5.901, 10.45, 16.402], [2.785, 10.267, 23.861], [6.892, 10.201, 20.164], [1.769, 6.868, 20.389], [2.829, 1.522, 21.906], [10.136, 4.762, 17.029], [2.827, 8.521, 21.901], [5.922, 0.518, 13.893], [5.227, 10.266, 23.91], [5.225, 6.764, 23.913], [5.218, 2.731, 12.147], [0.503, 3.654, 18.392], [1.415, 10.272, 22.388], [8.482, 1.424, 19.715], [8.078, 5.018, 21.908], [10.476, 6.769, 23.914], [4.217, 6.873, 19.62], [8.033, 6.773, 23.864], [6.625, 8.422, 18.291], [6.669, 3.266, 22.388], [5.492, 10.273, 18.608], [1.418, 3.273, 22.39], [6.979, 1.452, 18.305], [7.036, 6.754, 20.202], [8.08, 1.522, 21.907], [6.971, 4.952, 18.291], [8.037, 3.27, 23.865], [2.867, 5.24, 19.847], [4.078, 8.515, 23.486], [9.328, 8.519, 23.492], [8.252, 5.02, 19.84], [6.664, 6.766, 22.389], [9.331, 5.019, 23.492], [2.784, 6.771, 23.857], [4.083, 1.516, 23.489], [1.826, 3.384, 20.266], [7.919, 0.446, 16.032], [6.666, 10.268, 22.388], [0.299, 8.521, 22.102], [2.312, 0.376, 17.426], [9.693, 6.124, 19.264], [9.495, 8.397, 18.18], [4.072, 8.78, 17.842], [9.332, 1.522, 23.493], [2.914, 8.509, 19.755], [0.301, 1.525, 22.102], [2.829, 5.016, 21.904], [1.414, 6.77, 22.385], [9.174, 0.62, 17.502], [4.067, 10.183, 19.985], [0.299, 5.02, 22.1], [1.522, 8.431, 18.227], [4.517, 1.748, 18.831], [2.13, 7.153, 16.218], [3.458, 3.905, 15.558], [9.949, 7.261, 15.642], [1.804, 4.206, 10.536], [4.565, 4.448, 19.07], [3.96, 9.209, 15.092], [2.99, 6.244, 13.836], [5.662, 3.197, 16.73], [2.563, 2.234, 16.171], [9.324, 3.301, 19.56], [6.453, 2.409, 13.563], [5.823, 3.13, 18.607], [2.61, 8.878, 16.476], [5.869, 4.045, 14.395], [8.832, 9.607, 14.917], [6.956, 8.772, 12.077], [9.12, 4.682, 14.639], [0.838, 9.482, 15.772]]}, "structure_after_r2SCAN": {"cell_angstrom": [10.5, 10.5, 29.0], "elements": "O O O O O Si Si Si Si O Si Si O O O O O O O O Si Si O O Si Si O O O O Si O O Si Si O O Si O O Si Si Si Si O Si O O O O O O Si Si O O O Si O O O O O Si O O O O O Si O O Hf O Hf Hf Hf Hf O O O O O O O O O O O Hf O O O O O O O O O O O O O O Hf Hf Hf O O O O O Hf Hf Hf O O O O O Hf Hf Hf Hf Hf Hf O Hf O Hf Hf O O O O O Hf Hf O O Hf O O O O O O O O Rb O O Rb O Ta O Ta Ta Ta O O Rb Rb O", "tags": "01101001111001001110010101100011110000111111101110000111000000000011100122111121112121122122212112121221121221212121121212212222112211112122211211111111111111111111", "positions_angstrom": [[1.5, 6.109, 8.417], [10.542, 2.058, 11.286], [0.352, 8.428, 13.268], [9.453, 1.032, 5.09], [9.503, 7.201, 11.637], [4.208, 8.184, 6.095], [9.647, 2.476, 5.885], [9.115, 5.83, 10.879], [0.452, 8.33, 11.524], [3.741, 9.333, 10.347], [7.411, 4.133, 9.384], [3.072, 6.487, 8.284], [7.533, 4.379, 7.786], [7.597, 3.142, 19.98], [8.498, 3.562, 5.471], [2.8, 2.696, 7.409], [1.636, 1.157, 9.414], [8.104, 2.521, 12.314], [4.552, 7.491, 12.133], [9.347, 2.106, 7.448], [7.524, 4.675, 6.2], [9.262, 3.021, 11.297], [7.769, 8.031, 7.529], [3.657, 2.464, 10.099], [6.704, 9.218, 7.558], [0.174, 6.954, 8.755], [7.574, 5.454, 10.409], [3.265, 4.152, 5.325], [8.193, 6.123, 5.815], [9.105, 8.671, 5.289], [5.457, 4.442, 15.635], [4.556, 1.504, 14.934], [9.432, 0.509, 9.552], [5.125, 2.308, 10.622], [9.963, 10.041, 5.601], [0.976, 9.902, 5.082], [5.645, 8.907, 6.374], [2.952, 1.328, 8.274], [5.694, 0.725, 10.664], [0.504, 9.992, 11.364], [3.526, 7.818, 11.001], [10.57, 8.665, 14.82], [0.382, 0.717, 10.326], [5.392, 0.109, 14.921], [9.854, 5.741, 9.455], [2.338, 2.895, 5.852], [8.076, 2.133, 14.953], [3.624, 6.696, 9.778], [6.097, 3.316, 9.776], [3.351, 7.867, 7.448], [0.69, 3.065, 5.72], [9.98, 10.101, 7.224], [4.397, 5.188, 5.963], [4.915, 10.197, 9.662], [5.968, 9.14, 9.014], [1.385, 2.794, 16.022], [5.934, 4.643, 5.76], [2.359, 10.478, 5.697], [3.961, 5.355, 7.531], [3.424, 9.337, 5.275], [2.252, 0.192, 7.329], [2.692, 1.472, 5.102], [4.458, 0.77, 8.537], [8.807, 7.499, 6.422], [10.143, 7.243, 7.285], [4.354, 6.725, 5.348], [0.288, 8.174, 9.76], [9.659, 4.548, 11.804], [8.671, 3.187, 9.817], [9.003, 0.622, 8.005], [7.481, 0.161, 7.575], [1.965, 7.649, 11.535], [4.736, 4.986, 23.213], [5.886, 3.235, 23.638], [8.87, 8.454, 19.438], [6.307, 6.602, 18.165], [0.661, 6.826, 17.447], [0.874, 10.215, 18.066], [11.136, 3.245, 23.642], [10.062, 10.2, 19.713], [3.277, 2.949, 17.833], [2.222, 10.155, 19.914], [3.444, 3.242, 23.589], [5.682, 5.879, 16.339], [6.207, 4.986, 21.824], [1.343, 1.578, 18.722], [2.095, 5.295, 18.034], [6.206, 8.488, 21.822], [11.133, 10.244, 23.637], [3.265, 1.418, 19.473], [8.691, 10.242, 23.587], [8.733, 8.492, 21.63], [6.207, 1.489, 21.819], [6.365, 10.476, 16.248], [3.442, 10.239, 23.584], [7.532, 10.248, 19.926], [2.344, 6.822, 20.09], [3.486, 1.494, 21.629], [10.194, 4.981, 17.49], [3.484, 8.493, 21.625], [6.418, 0.434, 13.696], [5.884, 10.238, 23.634], [5.881, 6.736, 23.637], [5.333, 2.659, 12.227], [1.09, 3.499, 18.024], [2.072, 10.244, 22.111], [9.055, 1.417, 19.466], [8.735, 4.99, 21.632], [11.132, 6.741, 23.638], [4.746, 6.818, 19.345], [8.69, 6.745, 23.588], [7.239, 8.421, 18.092], [7.325, 3.238, 22.112], [6.098, 10.227, 18.416], [2.075, 3.245, 22.114], [7.565, 1.426, 17.988], [7.572, 6.672, 19.931], [8.736, 1.494, 21.631], [7.54, 4.909, 18.037], [8.694, 3.242, 23.589], [3.401, 5.17, 19.553], [4.734, 8.487, 23.21], [9.984, 8.491, 23.215], [9.006, 5.048, 19.41], [7.321, 6.738, 22.113], [9.988, 4.991, 23.216], [3.44, 6.743, 23.58], [4.74, 1.488, 23.213], [2.434, 3.362, 20.029], [8.401, 0.593, 16.047], [7.323, 10.24, 22.112], [0.956, 8.493, 21.825], [2.975, 0.45, 17.016], [10.09, 6.741, 19.359], [10.032, 8.624, 17.776], [4.603, 8.76, 17.603], [9.988, 1.494, 23.216], [3.502, 8.473, 19.5], [0.958, 1.497, 21.826], [3.485, 4.988, 21.627], [2.07, 6.742, 22.109], [9.87, 0.957, 17.355], [4.707, 10.093, 19.799], [0.956, 4.992, 21.823], [2.065, 8.453, 18.003], [5.208, 1.689, 18.771], [2.67, 7.117, 15.954], [3.895, 4.011, 15.423], [10.438, 7.21, 15.596], [1.754, 4.077, 10.211], [5.194, 4.387, 19.058], [4.393, 9.35, 14.844], [2.935, 5.876, 13.538], [6.035, 3.238, 16.575], [3.164, 2.296, 16.133], [10.039, 3.252, 19.402], [6.696, 2.398, 13.513], [6.416, 3.15, 18.417], [3.151, 8.818, 16.228], [6.296, 4.156, 14.255], [9.263, 9.633, 15.052], [6.971, 8.656, 11.952], [9.138, 4.831, 14.856], [1.319, 9.463, 15.647]]}, "run_times": ["melt and quench of 2 cells with the learned potential PET-MAD, 64 runs (164 atoms): 2,657 to 6,683 s each on 4 vCPUs (AMD EPYC, Intel Xeon).", "r²SCAN relaxation, 128 runs (164 atoms): 102 to 1,099 s each on 16 vCPUs (AMD EPYC, Intel Xeon).", "HSE06 single point, 4 runs (164 atoms): 450 to 1,037 s each on 16 vCPUs (AMD EPYC, Intel Xeon)."]}